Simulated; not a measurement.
{"formula": "SmZnTl", "space_group": "P6_3/mmc", "property": "surface energy and work function", "of": {"face": "(2 0 -2 3)", "terminations": ["Zn, with Sm at 0.13 Å beneath it as cut", "Tl, with Sm at 0.13 Å beneath it as cut"]}, "method": {"name": "r²SCAN on a slab", "program": "our DFT code", "known_error": "In our r²SCAN tests, work functions were 0.2 eV too low on average and up to 0.7 (37 faces of 16 crystals), and five elements' mean surface energies within 21% of measurement; compounds' are untested."}, "notes": ["The surface stress is rough: in our test on one face of a metal, it went from 0.8 to 1.9 N/m with the mesh and the thickness.", "The cut breaks 12.1 Sm–Tl (3.30 Å), 12.1 Sm–Zn (3.30 Å), 5.5 Zn–Tl (2.69 Å) and 3.3 Sm–Sm (3.80 Å) bonds per nm², for the two new faces together.", "The slab's two sides differ, so its energy and stress are their means, and any pair of numbers is in the order of the terminations.", "The slab is bare and stoichiometric. A learned potential (PET-OMat) chose its cut and starting positions, from which r²SCAN relaxed it, with its middle held. A reconstruction may have been missed, and no other thickness was tried.", "The values leave out spin–orbit coupling.", "The remaining notes are on the crystal's structure and ground state.", "A real form can lie above another if it is made at high pressure or temperature. DFT can also misrank two forms, as r²SCAN puts rutile above anatase, and hcp Co above bcc.", "Sm is calculated as trivalent, with its 4f electrons held in the core, so their moment and levels are left out. Its PAW file is pslibrary's, regenerated with an added f projector that was set by agreement with VASP.", "The ground state's values with spin–orbit coupling are our DFT code's without it, plus the changes that VASP finds in r²SCAN, since our DFT code can't add it with our PAW files that hold 4f electrons in the core."], "caution": "Some of these results are doubtful; see the notes after them.", "values": {"mean_surface_energy_J_per_m2": 1.03, "work_function_eV": [3.65, 3.77], "mean_tensile_surface_stress_averaged_over_directions_N_per_m": 0.8, "outer_atoms_move_out_from_slab_middle_A": [{"Zn": -0.25}, {"Tl": -0.02}]}, "structure": {"cell": {"a": 4.667, "c": 7.591}, "sites": [["Sm", "2a", 0, 0, 0], ["Zn", "2c", "1/3", "2/3", 0.25], ["Tl", "2d", "1/3", "2/3", 0.75]], "relaxed_in": "r²SCAN", "starting_structure": "a calculated one from the Materials Project", "slab": {"atoms": 42, "thickness_A": 11.1, "surface_cell": {"a": 4.67, "b": 19.57, "gamma": 83.2}}}, "ground_state": {"method": "r²SCAN", "program": "our DFT code", "energy_above_hull_meV_per_atom": 48, "magnetic_order_without_4f_moments": "none"}, "notes_on_the_results": {"notes": ["Relaxed in a learned potential, the crystal itself gains a little by distorting, which may have lowered this surface energy by up to 0.08 J/m².", "Another cut of this face gives 1.07 J/m², as the mean of its two sides.", "Another cut of this face gives 1.1 J/m².", "The remaining notes are on the crystal's structure and ground state.", "The crystal lies 48 meV per atom above another structure of this formula, one from OQMD in space group P6_3mc."]}, "run_times": {"this_property": ["The learned potential PET-OMat, first guess at the structure, which DFT may not use (6 atoms): 9 s on 4 vCPUs (Intel Xeon).", "The learned potential PET-OMat, screening and relaxations of candidate slabs, 4 runs (at most 112 atoms): from 51 s (1 face) to 3.3 min (13 faces) on 16 vCPUs (Intel Xeon), summing to 6.5 min.", "Our DFT code, r²SCAN relaxation in a fixed cell, 7 runs (cell with vacuum): from 55 s (48 atoms, 15 k-points, 5 steps) to 6.6 min (60 atoms, 15 k-points, 9 steps) on 16 vCPUs (AMD EPYC), summing to 21 min.", "Our DFT code, r²SCAN single point, 11 runs: from 26 s (12 atoms, 756 k-points) to 4.0 min (84 atoms, 18 k-points, cell with vacuum) on 16 vCPUs (AMD EPYC), summing to 20 min.", "Our DFT code, r²SCAN single point (6 atoms, 1,512 k-points): 80 s on 4 vCPUs (AMD EPYC).", "Together these used 13 vCPU-hours.", "These runs were for 7 cuts of its faces together."]}}